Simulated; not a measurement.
{"formula": "Y3Ge6N11", "space_group": "P4bm", "property": "second-order optical susceptibility", "method": {"name": "r²SCAN perturbation theory to third order, for the electrons at low frequency with the ions held", "program": "The DFT code, with our own scripts for the figures over directions", "known_error": "In our tests on 17 crystals with gaps over 1.5 eV in r²SCAN, a main entry was typically 15% from the one measured with infrared light and at worst 3 times it, in NaNO₂, and small entries were far rougher."}, "notes": ["The response has local fields but no excitons, and keeps r²SCAN's own gap, which is about 3.4 eV on its k-mesh, though a mesh can miss the band edges.", "d is half of χ⁽²⁾, in Voigt's notation with x, y and z along a, b and c. Symmetry, and Kleinman's at low frequency, gives the entries that aren't listed, and all change sign in the inverted crystal.", "A powder's d is Kurtz and Perry's root mean square over orientations, which ignores phase matching. The largest d is a size, without its sign.", "Miller's ratio is the powder's d over the cube of the mean linear susceptibility.", "The remaining notes are on the crystal's structure and ground state.", "The gap in r²SCAN is typically 20 to 30% too narrow, by our tests."], "caution": "Some of these results are doubtful; see the notes after them.", "values": {"powder_d_pm_per_V": 4.4, "largest_d_with_pump_and_harmonic_polarised_alike_pm_per_V": 6.01, "light_polarised_for_that_d": "along c", "d_pm_per_V": {"d33": -6.01, "d31": 4.5}, "refractive_indices_for_light_polarised": {"across c": 2.315, "along c": 2.307}, "miller_ratio_pm_per_V": 0.053}, "structure": {"cell": {"a": 10.261, "c": 5.107}, "sites": [["Y", "2a", 0, 0, 0], ["Y", "4c", 0.1824, 0.6824, 0.0075], ["Ge", "4c", 0.379, 0.879, 0.0792], ["Ge", "8d", 0.0799, 0.2071, 0.5624], ["N", "2b", 0.5, 0, 0.1345], ["N", "4c", 0.3506, 0.8506, 0.726], ["N", "8d", 0.0795, 0.8165, 0.7082], ["N", "8d", 0.0857, 0.2123, 0.2026]], "relaxed_in": "r²SCAN", "starting_structure": "a calculated one from the Materials Project"}, "ground_state": {"method": "r²SCAN", "program": "dft", "energy_above_hull_meV_per_atom": 34, "magnetic_order": "none"}, "notes_on_the_results": {"notes": ["A vibration at Γ is imaginary, at 150i cm⁻¹, so in r²SCAN the crystal would distort, unless zero-point motion or heat holds it. The values are for the structure as it stands."]}, "run_times": {"this_property": ["r²SCAN DFPT Raman tensors and χ⁽²⁾ with their ground state (40 atoms, 12 k-points, 16-point k-mesh for the density and further k-points of its own for the field's response): 4.3 min on 16 vCPUs (AMD EPYC)."]}}